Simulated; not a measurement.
{"formula": "NiRhS4", "space_group": "P2_1/c", "property": "plasma frequency and Fermi velocity", "method": {"name": "r²SCAN", "program": "The DFT code and BoltzTraP2 26.3.1", "known_error": "In our tests on 28 metals, its plasma frequencies missed the measured ones by 13% in the median and were mostly too high, most of all in the magnets Fe and FeSn, at 1.7 and 2.6 times the measured."}, "notes": ["BoltzTraP2 interpolated the bands from 4100 irreducible k-points. The sums over the Fermi surface are at 300 K, without spin–orbit coupling. The plasma frequency is Drude's, unscreened. All electrons are taken to have one mean free path λ, which isn't calculated. Correlations that make electrons heavier are left out.", "These are the figures of the magnetic order that is given, and can change much with that order.", "The remaining notes are on the crystal's structure and ground state.", "Without a U, r²SCAN can turn an insulating sulfide or selenide with moments into a metal, as r²SCAN did GaV₄S₈ in our tests, though most such metals had no gap in HSE06 either.", "r²SCAN can give a metal moments that are too large, or that the real one lacks, and can choose the wrong order."], "structure": {"cell": {"a": 5.731, "b": 5.677, "c": 5.699, "beta": 90.81}, "sites": [["Ni", "2a", 0, 0, 0], ["Rh", "2d", 0.5, 0, 0.5], ["S", "4e", 0.1047, 0.1063, 0.3948], ["S", "4e", 0.3936, 0.6075, 0.3911]], "relaxed_in": "r²SCAN", "starting_structure": "a calculated one from the Alexandria database"}, "values": {"plasma_frequency_eV": 1.86, "rms_fermi_velocity_1e5_m_per_s": 2.12, "resistivity_times_mean_free_path_1e-16_ohm_m2": 32.9, "lowest_plasma_frequency_eV": 1.6, "highest_plasma_frequency_eV": 2.02, "resistivity_times_mean_free_path_along_best_axis_1e-16_ohm_m2": 28.4, "resistivity_times_mean_free_path_along_worst_axis_1e-16_ohm_m2": 43.4}, "ground_state": {"method": "r²SCAN", "program": "dft", "energy_above_hull_meV_per_atom": 48, "magnetic_order": "antiferromagnetic"}, "notes_on_the_results": {"notes": ["The plasma frequency is 2.02 eV at 4° from [10−1], 1.92 along b and 1.60 at 4° from [101], with a root mean square of 1.86. On their own k-mesh, these sums have 0.46 states per eV and atom at the Fermi level.", "The resistivity times λ is 28.4 × 10⁻¹⁶ Ω m² at 9° from [10−1], 30.4 along b and 43.4 at 9° from [101], with a harmonic mean of 32.9."]}, "run_times": {"this_property": ["r²SCAN single point with band energies, 12 runs (12 atoms, 432 k-points, spin-polarised): from 45 s (bands at 197 k-points) to 89 s (bands at 820 k-points) on 16 vCPUs (AMD EPYC), summing to 13 min.", "BoltzTraP2, band interpolation and Boltzmann transport, 3 runs (12 atoms, 10 bands): from 5 s (197 irreducible k-points) to 13 s (1,497 irreducible k-points) on 4 vCPUs (AMD EPYC), summing to 24 s.", "BoltzTraP2, band interpolation and Boltzmann transport (12 atoms, 10 bands, 4,100 irreducible k-points): 41 s on 32 vCPUs (Intel Xeon).", "Together these used 3.8 vCPU-hours."]}}